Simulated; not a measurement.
{"formula": "Au4GaSn", "space_group": "C2/m", "property": "relaxed structure and formation energy", "method": {"name": "r²SCAN", "program": "dft", "known_error": "On alloys and other crystals with few anions or none in our tests, it missed measured formation enthalpies by 0.05 eV per atom and volumes by 1.5% on average. Its competing phases and elements may have used any of our builds. Put on one zero, their energies agreed within 0.13 meV per atom in nine of ten, but about one magnetic run in fifty ended in another state."}, "notes": ["The values with spin–orbit coupling rest on a further run, with no atom moved. All the others leave it out.", "The hull is built from a list of measured and predicted phases of these elements, in the same method. Most of those were relaxed by a learned potential and then loosely by DFT, which in a few left the potential's cell as it was.", "In our tests the cohesive energies of 22 transition metals missed by 0.4 eV per atom on average, and a compound carries its elements' errors in proportion.", "The states at the Fermi level are averaged over about 0.1 eV.", "A label such as Au1 counts that element's sites, in the structure's order.", "The formation energy is relative to fcc Au, α-Ga and grey Sn.", "Our list of phases has no other structure of this formula, so none was compared.", "r²SCAN puts grey tin, the reference for Sn, about 0.1 eV per atom too far below white tin, the metal (against the real difference in Mehl et al., arXiv:2010.07168). So a metal's formation energy can be about 0.1 eV too high for each Sn atom, as our fit to measured intermetallics also finds, with a wide scatter. That changes its energy above the hull only where elemental Sn is a competing phase."], "structure": {"cell": {"a": 7.656, "b": 4.655, "c": 7.311, "beta": 113.03}, "sites": [["Au", "4i", 0.2993, 0, 0.3435], ["Au", "4i", 0.3021, 0, 0.907], ["Ga", "2a", 0, 0, 0], ["Sn", "2c", 0, 0, 0.5]], "relaxed_in": "r²SCAN", "before_relaxation": {"source": "a calculated one from the Alexandria database", "space_group": "C2/m", "cell": {"a": 7.786, "b": 4.673, "c": 7.396, "beta": 112.46}, "sites": [["Au", "4i", 0.2968, 0, 0.3456], ["Au", "4i", 0.3026, 0, 0.9062], ["Ga", "2a", 0, 0, 0], ["Sn", "2c", 0, 0, 0.5]]}}, "values": {"formation_energy_eV_per_atom": -0.054, "energy_above_hull_meV_per_atom": 67, "cohesive_energy_eV_per_atom": 3.35, "band_gap_eV": 0.0, "states_at_fermi_level_per_eV_per_atom": 0.38, "unenhanced_sommerfeld_coefficient_mJ_per_K2_per_mol_of_atoms": 0.9, "density_g_per_cm3": 13.52, "volume_Å3_per_atom": 19.98, "magnetic_order": "none", "formation_energy_with_spin_orbit_eV_per_atom": -0.052, "band_gap_with_spin_orbit_eV": 0.0, "states_at_fermi_level_with_spin_orbit_per_eV_per_atom": 0.39, "dimensions_of_bonding": 3, "is_polar": false, "nearest_neighbours_Å": {"Au–Ga": 2.65, "Au–Sn": 2.78}, "neighbours": {"Au1": "1 Ga at 2.66 Å, 3 Sn (2 at 2.78 and 1 at 2.93 Å) and 4 Au (2 at 2.87, 1 at 3.03 and 1 at 3.20 Å)", "Au2": "3 Ga (1 at 2.65 and 2 at 2.71 Å), 6 Au at 2.79 to 3.20 Å and 1 Sn at 2.97 Å", "Ga": "8 Au (2 at 2.65, 2 at 2.66 and 4 at 2.71 Å)", "Sn": "8 Au (4 at 2.78, 2 at 2.93 and 2 at 2.97 Å)"}, "shortest_distances_of_other_pairs_Å": {"Ga–Sn": 3.66}, "lowest_mixture_of_other_formulas": [{"formula": "Au3Ga2", "space_group": "Pnma", "share_of_atoms": 0.417, "formation_energy_eV_per_atom": -0.187, "structure_is_from": "Alexandria"}, {"formula": "AuSn", "space_group": "P6_3/mmc", "share_of_atoms": 0.333, "formation_energy_eV_per_atom": -0.13, "structure_is_from": "the Materials Project"}, {"formula": "Au", "share_of_atoms": 0.25}], "energy_above_that_mixture_meV_per_atom": 67}, "notes_on_the_results": {"notes": ["DFT reaches this structure both by itself and after a learned potential has taken the relaxation's first steps. No distortion of lower symmetry was looked for, except any that an order of spins or orbitals brings, so the crystal may be unstable against one.", "No lower state came from starting with parallel spins."]}, "run_times": {"relaxation_and_ground_state": ["The learned potential PET-MAD, first guess at the structure, which DFT may not use (6 atoms): 16 s on 4 vCPUs (AMD EPYC).", "r²SCAN single point, 10 runs (6 atoms): from 11 s (75 k-points, spin-polarised) to 36 s (726 k-points) on 4 vCPUs (Intel Xeon), summing to 3.7 min.", "r²SCAN relaxation, 4 runs (6 atoms): from 12 s (320 k-points, 7 steps) to 25 s (756 k-points, 10 steps) on 16 vCPUs (Intel Xeon), summing to 75 s.", "r²SCAN relaxation (6 atoms, 120 k-points, 7 steps): 19 s on 4 vCPUs (Intel Xeon).", "r²SCAN single point with band energies (6 atoms, 405 k-points, bands at 516 k-points): 12 s on 16 vCPUs (Intel Xeon).", "r²SCAN single point with density of states (6 atoms, 196 k-points, 1,568-point k-mesh for the density of states): 9 s on 16 vCPUs (Intel Xeon).", "r²SCAN+SOC single point with density of states (6 atoms, 196 k-points, 1,568-point k-mesh for the density of states): 39 s on 16 vCPUs (Intel Xeon).", "Together these used 53 vCPU-minutes."]}}